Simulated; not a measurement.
{"formula": "C14H16N2O3S", "space_group": "Pc", "property": "refractive index and optical absorption", "method": {"name": "r²SCAN+rVV10 by independent particles, moved to HSE06's gap, without excitons, local fields, phonons or spin–orbit coupling", "program": "dft", "known_error": "In our tests on three crystals of molecules or rare-gas atoms the refractive index was 6 to 9% too high, partly because their relaxed cells are denser than the measured ones."}, "notes": ["Local fields, which are strong in a molecule or a molecular ion, would lower the index most along its bonds, and can halve the birefringence, though they hardly changed a carbonate's.", "The onsets rest on HSE06's gap, which is too narrow in such crystals, and leave out excitons, which lower a real edge and so take back much of that error, or reverse it. In our two tests, that gap lay 0.3 and 0.4 eV above the measured edge of absorption.", "Coordinates of k are in the reciprocal axes of the conventional cell.", "The remaining notes are on the crystal's structure and ground state.", "In a crystal of molecules, the gap in r²SCAN+rVV10 was typically 35 to 45% narrower than by G₀W₀ in our tests."], "values": {"refractive_index_at_long_wavelengths": 1.82, "electronic_permittivity": 3.37, "refractive_index_at_589_nm": 1.93, "refractive_index_at_589_nm_by_polarisation": {"at 21° from c": 1.65, "along b": 1.76, "at 40° from a": 2.39}, "birefringence_at_long_wavelengths": 0.5, "birefringence_at_589_nm": 0.737, "abbe_number": 7.3, "onset_of_direct_absorption_at_1_per_μm_eV": 3.22, "onset_above_band_gap_eV": 0.02, "onset_of_direct_absorption_at_10_per_μm_eV": 3.24, "direct_absorption_at_589_nm_per_μm": 0, "efficiency_of_an_ideal_solar_cell_0.5_μm_thick_by_direct_absorption_percent": 1.7}, "structure": {"cell": {"a": 9.91, "b": 8.811, "c": 8.192, "beta": 109.18}, "sites": [["C", "2a", 0, 0.0175, 0], ["C", "2a", 0.0295, 0.478, 0.3347], ["C", "2a", 0.0998, 0.3314, 0.3054], ["C", "2a", 0.1116, 0.3831, 0.8139], ["C", "2a", 0.1291, 0.0278, 0.6089], ["C", "2a", 0.1608, 0.1623, 0.7151], ["C", "2a", 0.2895, 0.1849, 0.8441], ["C", "2a", 0.4875, 0.2546, 0.478], ["C", "2a", 0.5234, 0.3473, 0.6417], ["C", "2a", 0.6076, 0.0909, 0.3414], ["C", "2a", 0.6287, 0.4762, 0.6501], ["C", "2a", 0.7425, 0.0177, 0.3549], ["C", "2a", 0.7813, 0.4412, 0.7609], ["C", "2a", 0.8667, 0.0571, 0.4767], ["H", "2a", 0.0276, 0.4776, 0.4675], ["H", "2a", 0.0381, 0.2344, 0.3234], ["H", "2a", 0.1059, 0.3269, 0.1749], ["H", "2a", 0.2076, 0.322, 0.3975], ["H", "2a", 0.2216, 0.0433, 0.1217], ["H", "2a", 0.3818, 0.1114, 0.8813], ["H", "2a", 0.4145, 0.1618, 0.4789], ["H", "2a", 0.4232, 0.3924, 0.65], ["H", "2a", 0.4386, 0.324, 0.3625], ["H", "2a", 0.5673, 0.2732, 0.7537], ["H", "2a", 0.6001, 0.4237, 0.2115], ["H", "2a", 0.6257, 0.5139, 0.5217], ["H", "2a", 0.7363, 0.0719, 0.7622], ["H", "2a", 0.8563, 0.421, 0.1086], ["H", "2a", 0.8667, 0.1507, 0.5622], ["H", "2a", 0.9953, 0.1214, 0.9269], ["O", "2a", 0.4937, 0.0637, 0.229], ["O", "2a", 0.6189, 0.1917, 0.4697], ["O", "2a", 0.8089, 0.3551, 0.887], ["N", "2a", 0.0628, 0.2776, 0.7001], ["N", "2a", 0.8827, 0.4809, 0.2216], ["S", "2a", 0.2863, 0.3502, 0.9505]], "relaxed_in": "r²SCAN+rVV10", "starting_structure": "a measured one from the Crystallography Open Database"}, "ground_state": {"method": "r²SCAN+rVV10", "program": "dft", "energy_above_hull_meV_per_atom": 202, "magnetic_order": "none"}, "notes_on_the_results": {"notes": ["Every transition is moved up by 0.67 eV, which makes the least direct gap 3.22 eV, as in HSE06. The band gap in HSE06 is 3.19 eV, and without phonons nothing is absorbed between the two.", "The transition across r²SCAN+rVV10's least direct gap, at the zone-boundary point k = (0.5, 0, 0), is allowed: its Kane energy 2|p|²/m is 1.46 eV, as a mean over polarisations. Another strong transition lies only 0.12 eV higher, and isn't counted.", "The polarisations' onsets lie close together: their spread, from where one reaches 1 per μm to where all do, is 0.08 eV.", "Up to 10 eV, the mean ε₂, smoothed by 0.1 eV, has 6 peaks, of which the lowest in energy and the most prominent are 10 at 3.4 eV, 1.7 at 5.6 eV, 2.1 at 6.5 eV and 2.2 at 9.4 eV.", "The mean indices, the absorption, its onsets and the efficiency are from n and k averaged over the three principal polarisations, whose permittivities are the eigenvalues of the complex tensor. The electronic permittivity is the mean of those eigenvalues in the static limit, and so needn't be the mean index squared.", "Sunlight (AM1.5G) offers 1.1 mA/cm² above the band gap of 3.19 eV, of which a film 500 nm thick on a mirror, with no reflection at its front, absorbs 0.6. With only the radiative loss of a perfect absorber with that gap, a film's efficiency would be 1.7%.", "At photon energies where a polarisation has a negative ε₁ and an ε₂ under 0.05, it reflects light and hardly absorbs it, so its k counts as zero in the absorption, the onsets and the efficiency. That holds for a uniform film, and for these smeared lines, which have no far tails. Lines with tails could absorb much of that light, and so could a film of very fine grains, unless all three ε₁ are negative. Counting that k would raise the efficiency from 1.7 to 2.7%.", "The remaining notes are on the crystal's structure and ground state.", "Its volume ends 6% smaller than in the measured structure from which it began. The calculation leaves out thermal and zero-point expansion."]}, "run_times": {"this_property": ["HSE06 single point with band energies (72 atoms, 20 k-points, bands at 6 k-points): 60 s on 32 vCPUs (Intel Xeon).", "r²SCAN+rVV10 single point with independent-particle optics (72 atoms, 24 k-points, 274 bands, k·p interpolation between the k-points): 86 s on 16 vCPUs (Intel Xeon).", "r²SCAN+rVV10 single point with independent-particle optics (72 atoms, 24 k-points, 1 k-point for the optics, 99 empty bands): 37 s on 16 vCPUs (Intel Xeon).", "Together these used 65 vCPU-minutes."]}}